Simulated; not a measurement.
{"film": "amorphous In–Ga–Zn oxide (In:Ga:Zn = 3:2:1)", "defect": "one added H", "method": "Plane-wave PAW DFT in VASP 6.6.1, with the potentials In_d, Ga_d_GW, Zn, O and H, at 450 eV, in a periodic amorphous cell of about 72 metal atoms, made self-consistent at the one k-point (¼, ¼, ¼). Each run begins with a rough one in PBEsol, which in a charged cell gives a BRMIX warning, as it starts from neutral atoms. Every run is a single point at a structure that r²SCAN relaxed in our DFT code, in a cell that a learned potential had quenched. A defect's structure is a minimum from a search about one site. It needn't be the lowest there, nor its charge the stable one. The cell has one defect for about 100 O, and a uniform background cancels any charge. Its O are matched to the perfect film's by the least movement, which also names any vacant site, and a distance from the defect is from the nearest of that site and its H. r²SCAN and LAK are meta-GGAs, and HSE06 is a screened hybrid. A shift is a core electron's binding energy, as XPS sees it, less its element's mean in the perfect cell. An initial-state shift has no hole, and is that of the depth of r²SCAN's 1s level, for the metals too. A shift with the hole comes from the cost in total energy of taking an electron from one atom's O 1s, In 3d, Ga 2p or Zn 2p shell and out of the cell, while the valence electrons relax, without spin, and the atoms and the other core electrons are held. That cost less the 1s level's depth is set against its mean over eight O, or two atoms of that metal, drawn at random from the perfect cell, and the difference is added to the initial-state shift. A defect's cell is aligned with the perfect one on the levels of the half of the atoms that lie furthest from the defect. The atoms described are any hydroxyl's O, the nearest metal to any H on metal and, where electrons are trapped, the nearby metal or pair of metals whose spheres gain most s electrons in r²SCAN. Beside an H, those must also match the metals that hold the electrons in our DFT code. If that leaves no O or no metal, the most changed one is added, which is that within 4 Å whose 1s level the defect moves most, up or down. In, Ga and Zn count as bonded to O within 2.65, 2.35 and 2.5 Å, and to H within 2.45, 2.2 and 2.25, and H to O within 1.3.", "film's_making": "The film is modelled by 8 cubic, periodic and stoichiometric cells of 174 atoms, with no surface and no hydrogen of their own. A learned potential cooled each from a melt, at 10 K/ps from 1,900 to 700 K, at no pressure. r²SCAN relaxed the cells to zero pressure, though a cube keeps a shear stress of about 1 GPa, and aged them: it put a vacancy (neutral, and +2) or a proton at each O, or a hydride beside each metal atom, relaxed, undid that and relaxed again, and kept any form that was over 0.04 eV lower with no O–O or metal–metal bond. A wider search can still find lower ones. A sputtered or ALD film isn't made so, and its structure may differ.", "known_errors": "An initial-state shift can have the wrong sign beside a defect: in our first 450 or so defects, r²SCAN's hole added 0.4 to 1.0 eV at a hydroxyl, and took 0.3 to 1.0 eV from a metal with trapped electrons, 0.2 ± 0.1 from a hydride's metal and 0.1 ± 0.2 from an O beside a vacancy. Beside a charged defect that was alone, with no free carriers, the shifts would be roughly 0.2 eV higher for each positive charge and lower for each negative one, which can be 100% of them, and that isn't added. The few drawn atoms leave the zero of the shifts with a hole unsure by about 0.04 eV, or 8% of a shift of 0.5 eV. In five defects' cells, a cutoff of 600 eV or four k-points moved r²SCAN's shifts by at most 0.01 eV, or 2% of their mean size. Between gases, such shifts were within about 5% of those of PySCF with all electrons, though each metal had only two or three gases. No larger cell was tried, and no second code has repeated a film.", "lab_check": "Against hydroxyls' measured O 1s shifts in eight crystalline hydroxides and oxyhydroxides, r²SCAN's were 14% (0.16 eV) off on average, mostly too small, which passes our bar of 25%. LAK's and HSE06's were 12% off. In amorphous InGaZnO₄, ZnGa₂O₄ and ZnAl₂O₄, seven separations of O 1s from a metal's line, less the same in that metal's own oxide, were 92% (0.23 eV) off in r²SCAN, which misses that bar, though the sources themselves scatter by 0.1 to 0.3 eV. The shifts of metal–metal bonds in GaSe and InSe had the right sign and were 33% too small, but are too few for a test. No shift at a vacancy or a hydride was checked.", "series": "XPS shifts: added H atoms in amorphous In–Ga–Zn oxide (In:Ga:Zn = 3:2:1)", "cell": {"name": "cell 1, site 159", "atoms_with_no_defect": "In36 Ga24 Zn12 O102", "side_Å": 13.07, "film's_density_g/cm³": 6.15}, "charge": "−1", "hydrogen_is": "a hydroxyl", "atoms_within_4_Å_of_the_defect_or_described_below,_by_their_numbers_in_this_cell,_xyz_in_Å": "H 174: 0.00 0.00 0.00; O 114: -0.90 0.37 0.02; O 143: 1.60 -0.90 -0.25; Zn 62: -1.66 -1.37 0.93; O 86: 0.54 1.66 -1.73; Ga 45: 1.63 0.17 -1.90; O 159: 0.14 -0.99 -2.41; O 136: 1.57 1.73 1.24; In 26: -0.05 2.68 0.11; In 33: -1.43 0.65 -2.20; In 32: 1.56 -0.49 2.16; O 149: -0.53 -1.00 2.52; Ga 41: 0.79 -2.44 -1.13; O 91: -0.75 -2.70 -0.12; O 98: -1.43 2.52 1.67; Ga 59: 3.20 1.29 0.45; O 75: -3.42 -0.60 0.44; In 25: -3.09 1.49 0.79; O 116: -2.73 2.02 -1.18; O 111: 3.25 0.95 -1.35; O 109: 3.63 -0.25 1.40; In 13: -3.66 -1.04 -1.88", "about_this_form": ["A wider search in r²SCAN has since found a lower form at this site and charge.", "In r²SCAN this form's highest filled level lies over the conduction edge or within 0.3 eV of it, so in a larger cell the band may take its electrons.", "Its H is bonded as at charge +1, and metals nearby trap the two further electrons. Except in Ga-rich films with no In, such forms nearly always lie over their site's form at +1 in HSE06, even with the Fermi level at the conduction edge.", "The film doesn't go back once this defect is undone, so its changes include a lasting rearrangement."], "atoms": [{"line": "O 1s of atom 114", "is": "a hydroxyl's O", "neighbours_(and_how_many_O_each_metal_has)": "Zn at 2.10 Å (5 O), In at 2.30 Å (5 O), In at 2.47 Å (6 O), In at 2.58 Å (6 O); H at 0.975 Å", "from_the_defect_Å": 0.97, "in_the_perfect_film": "In at 2.09 Å (5 O), In at 2.17 Å (6 O), In at 2.28 Å (6 O), In at 2.42 Å (6 O)", "moved_from_there_Å": 2.27, "initial-state_shift_in_r²SCAN_eV": -0.13, "of_which_the_change_from_the_perfect_film_eV": 0.19, "shift_with_the_hole_eV": {"r²SCAN": 0.41, "LAK": 0.54, "HSE06": 0.35}}, {"line": "In 3d of atom 13", "is": "a metal with a share of the trapped electrons", "neighbours": "O at 2.23, 2.23, 2.24 and 2.38 Å; nearest metal In at 2.81 Å", "from_the_defect_Å": 4.25, "in_the_perfect_film": "O at 2.09, 2.09, 2.16, 2.16 and 2.23 Å; nearest metal Ga at 2.99 Å", "moved_from_there_Å": 0.22, "s_electrons_gained_in_r²SCAN": 0.16, "initial-state_shift_in_r²SCAN_eV": 0.49, "of_which_the_change_from_the_perfect_film_eV": 0.2, "shift_with_the_hole_eV": {"r²SCAN": -0.19, "LAK": -0.17, "HSE06": -0.28}}, {"line": "In 3d of atom 33", "is": "a metal with a share of the trapped electrons", "neighbours": "O at 2.15, 2.22, 2.26, 2.27 and 2.30 Å; nearest metal In at 2.81 Å", "from_the_defect_Å": 2.7, "in_the_perfect_film": "O at 2.13, 2.16, 2.17, 2.19, 2.24 and 2.25 Å; nearest metal Ga at 3.09 Å", "moved_from_there_Å": 0.51, "s_electrons_gained_in_r²SCAN": 0.08, "initial-state_shift_in_r²SCAN_eV": 0.07, "of_which_the_change_from_the_perfect_film_eV": 0.1, "shift_with_the_hole_eV": {"r²SCAN": -0.51, "LAK": -0.52, "HSE06": -0.62}}], "other_atoms_within_4_Å": {"columns": "the atom (and its neighbours), its distance from the defect in Å, its initial-state shift in r²SCAN, and the change in that from the perfect film, in eV", "rows": ["O 143 (InGa2Zn) 1.85 0.08 -0.06", "Zn 62 (5 O, was 4 O) 2.34 -0.19 -0.44", "O 86 (In3Ga) 2.46 -0.01 -0.10", "Ga 45 (5 O) 2.51 -0.10 -0.01", "O 159 (In2Ga2) 2.61 0.01 -0.18", "O 136 (In2Ga2) 2.64 0.45 0.07", "In 26 (6 O) 2.69 0.22 0.01", "In 32 (6 O) 2.71 0.32 0.13", "O 149 (InGaZn2, was InGaZn) 2.77 0.41 0.18", "Ga 41 (5 O) 2.80 -0.13 -0.10", "O 91 (InGaZn) 2.80 -0.49 -0.24", "O 98 (In2Ga) 3.34 0.05 -0.07", "Ga 59 (4 O) 3.47 0.20 0.05", "O 75 (In3Zn) 3.50 0.11 -0.63", "In 25 (6 O, was 5 O) 3.53 -0.28 -0.16", "O 116 (In3, was In3Zn) 3.59 -0.91 -0.75", "O 111 (InGa2) 3.64 -0.13 0.03", "O 109 (In2GaZn) 3.90 0.43 0.06"]}, "initial-state_shifts_in_r²SCAN_of_the_cell's_101_O_other_than_a_hydroxyl's": {"mean_change_from_the_perfect_film_of_the_11_within_4_Å_eV": -0.15, "greatest_eV": {"here": 0.85, "at_the_same_sites_in_the_perfect_film": 1.12}, "number_over_+0.8_eV": {"here": 2, "at_the_same_sites_in_the_perfect_film": 1}}, "rough_addition_to_the_shifts_beside_the_defect_if_it_were_alone,_with_no_background_or_free_carriers,_as_a_point_charge_in_the_film's_calculated_static_permittivity_eV": -0.19, "mean_seconds_for_one_hole_on_16_vCPUs,_with_the_last_two_starting_from_r²SCAN's_orbitals": {"the start in PBEsol": 295, "r²SCAN": 490, "LAK": 506, "HSE06": 3104}, "run_times": ["r²SCAN ground state, with core levels and field gradients, in VASP, 2 runs (174 to 175 atoms): 693 to 734 s each on 16 vCPUs (AMD EPYC, Intel Xeon).", "single points with a core hole in r²SCAN, then LAK, then HSE06, in VASP, 3 runs (175 atoms): 3,959 to 4,679 s each on 16 vCPUs (AMD EPYC, Intel Xeon).", "LAK ground state, with core levels and field gradients, in VASP (175 atoms): 803 s on 16 vCPUs (AMD EPYC).", "HSE06 ground state, with core levels and field gradients, in VASP (175 atoms): 3,174 s on 16 vCPUs (Intel Xeon)."]}